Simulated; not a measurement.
{"formula": "TeS", "space_group": "P2_12_12_1", "property": "spin–orbit splittings at the band edges", "method": {"name": "r²SCAN with spin–orbit coupling", "program": "dft", "known_error": "In our tests on 11 semiconductors with no atom heavier than tellurium, r²SCAN's split-off energies were typically 5% under the measured ones (in Carrier and Wei, arXiv:cond-mat/0403409), while its gaps are usually too narrow, and its spin splittings have had only one test against measurement (Sakano et al., arXiv:1205.3005)."}, "notes": ["The bands, and so the gap, were made self-consistent with spin–orbit coupling, with no atom moved.", "Coordinates of k are in the reciprocal axes of the conventional cell.", "The remaining notes are on the crystal's structure and ground state.", "Without spin–orbit coupling, a narrow gap in r²SCAN+rVV10 of a compound of Sb, Te, Hg or Tl can be too wide as well as too narrow."], "values": {"r²SCAN_gap_without_the_coupling_eV": 1.06, "r²SCAN_gap_with_the_coupling_eV": 0.97, "valence_top_at": "near k = (0, 0.46, 0)", "conduction_bottom_at": "near k = (0.4, 0.21, 0)", "valence_spin_splitting_meV": 22, "valence_spin_splitting_coefficient_α_eV_Å": 0.32, "conduction_spin_splitting_meV": 26}, "structure": {"cell": {"a": 6.625, "b": 7.472, "c": 10.434}, "sites": [["Te", "4a", 0.2208, 0.0375, 0.3925], ["Te", "4a", 0.2554, 0.3637, 0.6928], ["S", "4a", 0.0764, 0.5583, 0.552], ["S", "4a", 0.1279, 0.0796, 0.6133]], "relaxed_in": "r²SCAN+rVV10", "starting_structure": "a calculated one from the Alexandria database"}, "ground_state": {"method": "r²SCAN+rVV10", "program": "dft", "energy_above_hull_meV_per_atom": 95, "magnetic_order": "none"}, "notes_on_the_results": {"notes": ["Without the coupling, neither edge is a threefold level that lies clear of the other bands, so no split-off energy is given.", "Spins at the valence edge: the band's two branches lie 22 meV apart. The edge lies 0.035 Å⁻¹ from the zone-boundary point k = (0, 0.5, 0), where time reversal makes them meet, and 6.4 meV higher than the band there. Near that point they part by 2αk, with a linear coefficient α of 0.32 eV Å along [0 1 0] and next to nothing across it. The two branches carry next to no spin. What they have is about 6% of a full spin, and its share on one axis, 100%, doesn't count.", "Spins at the conduction edge: the band's two branches lie 26 meV apart. The edge is a valley away from the k-points at which time reversal makes them meet, so it has no linear coefficient. Of such points the band comes nearest to the edge at the zone-boundary point k = (0.5, 0, 0), 9.2 meV higher, near which its branches part by 2αk, with α of 0.26 eV Å along [1 0 0] and next to nothing across it.", "The remaining notes are on the crystal's structure and ground state.", "Another structure of this formula, one built by analogy with a form of TeSe, in space group P1, lies 56 meV per atom below the crystal."]}, "run_times": {"this_property": ["r²SCAN single point, 2 runs (16 atoms): 17 s (24 k-points) and 42 s (90 k-points) on 4 vCPUs (AMD EPYC).", "r²SCAN single point with band energies, 2 runs (16 atoms, 24 k-points): 14 s (bands at 30 k-points) and 21 s (bands at 46 k-points) on 16 vCPUs (AMD EPYC).", "r²SCAN+SOC single point with band energies (16 atoms, 24 k-points, with a search for the band edges over many further k-points): 2.4 min on 16 vCPUs (AMD EPYC).", "Together these used 52 vCPU-minutes."]}}